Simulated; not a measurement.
{"formula": "LaNiPdAl5", "space_group": "Imm2", "property": "electric field gradients and quadrupole couplings", "method": {"name": "r²SCAN", "program": "our DFT code", "known_error": "In our tests on 74 crystals, 83 quadrupole couplings of various elements lay typically 10% from the measured ones, and within 25% four times in five, though small ones can be far off."}, "notes": ["The gradients are for atoms at rest. Vzz is the tensor's principal value of largest size. A coupling is the size of eQVzz/h, for the isotope's tabulated quadrupole moment Q (Stone, IAEA, INDC(NDS)-0833, 2021). A site's number counts its element's sites in the structure's order.", "The gradient at Pd is what is left of large parts that cancel. In our repeats of gradients over 0.3 × 10²¹ V/m² that passed our other checks, our DFT code's and VASP's sizes differed by over a quarter at 3 of 36 sites of Pd and 12 of 55 of Pt.", "The gradient at Ni is less sure than the known error says. In our repeats of gradients over 0.3 × 10²¹ V/m² that passed our other checks, our DFT code's and VASP's sizes differed by over a quarter at 17 of 48 sites of Ni and 12 of 44 of Ir, against 4% of all others."], "caution": "Some of these results are doubtful; see the notes after them.", "structure": {"cell": {"a": 4.069, "b": 7.15, "c": 9.798}, "sites": [["La", "2a", 0, 0, 0], ["Ni", "2b", 0, 0.5, 0.2449], ["Pd", "2b", 0, 0.5, 0.7693], ["Al", "2b", 0, 0.5, 0.0131], ["Al", "4d", 0, 0.1829, 0.6642], ["Al", "4d", 0, 0.1951, 0.3506]], "relaxed_in": "r²SCAN", "starting_structure": "a calculated one from the Open Quantum Materials Database"}, "values": {"sites": {"La": {"Vzz_1e21_V_per_m2": 13.5, "asymmetry": 0.02, "isotope": "139La", "quadrupole_coupling_size_MHz": 67.0, "highest_NQR_line_MHz": 14.4}, "Ni": {"Vzz_1e21_V_per_m2": 1.44, "asymmetry": 0.72, "isotope": "61Ni", "quadrupole_coupling_size_MHz": 5.65, "highest_NQR_line_MHz": 3.06}, "Pd": {"Vzz_1e21_V_per_m2": 1.63, "asymmetry": 0.18, "isotope": "105Pd", "quadrupole_coupling_size_MHz": 26.1, "highest_NQR_line_MHz": 7.77}, "Al1": {"Vzz_1e21_V_per_m2": -4.39, "asymmetry": 0.04, "Vzz_axis": "along c (along its bonds to Ni and Pd)", "isotope": "27Al", "quadrupole_coupling_size_MHz": 15.6, "highest_NQR_line_MHz": 4.67}, "Al2": {"Vzz_1e21_V_per_m2": -1.78, "asymmetry": 0.97, "isotope": "27Al", "quadrupole_coupling_size_MHz": 6.31, "highest_NQR_line_MHz": 1.68}, "Al3": {"Vzz_1e21_V_per_m2": -1.89, "asymmetry": 0.79, "Vzz_axis": "along b", "isotope": "27Al", "quadrupole_coupling_size_MHz": 6.69, "highest_NQR_line_MHz": 1.83}}}, "ground_state": {"method": "r²SCAN", "program": "our DFT code", "energy_above_hull_meV_per_atom": 4, "magnetic_order": "none"}, "notes_on_the_results": {"notes": ["By Löwdin's projections, Al1's p orbital along the axis of Vzz holds 0.86 electrons, and the two across it 0.66 each on average; Al2's p orbital along the axis of Vzz holds 0.81 electrons, and the two across it 0.74 each on average; Al3's p orbital along the axis of Vzz holds 0.81 electrons, and the two across it 0.72 each on average. These counts move charge from anions to cations, so they compare only between sites with like neighbours, and to about 0.03 electron. In our tests an imbalance of under 0.2 electron followed the gradient poorly.", "At La, Ni and Pd, a coarser mesh of k-points may change the gradient by up to a quarter, or by 0.04 × 10²¹ V/m² where it is small.", "Where the asymmetry is near 1, Vzz's sign and axis say little."]}, "run_times": {"this_property": ["Our DFT code, r²SCAN single point with electric field gradients, 2 runs (8 atoms): 13 s (1,536 k-points) and 24 s (2,880 k-points) on 16 vCPUs (AMD EPYC).", "Our DFT code, r²SCAN single point (8 atoms, 640 k-points): 28 s on 4 vCPUs (AMD EPYC).", "Together these used 12 vCPU-minutes."]}}